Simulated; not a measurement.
{"formula": "Cs3Sc3PaSe8", "space_group": "R-3m", "property": "effective masses", "method": {"name": "r²SCAN+rVV10 without spin–orbit coupling or phonons, as the bare bands' conductivity masses, averaged over each edge's carriers at 300 K", "program": "The DFT code and BoltzTraP2 26.3.1", "known_error": "We have no test on magnets or on bands as narrow as its holes', whose masses depend strongly on the functional, and whose real carriers often hop as small polarons."}, "notes": ["A carrier's mass is the harmonic mean over directions.", "The distance to the next band is the least at one k-point, among the states within 0.1 eV of the edge.", "The masses are averaged over magnetic domains.", "The moments are held in their order, which a real crystal may have lost at 300 K. Another order, even of nearly the same energy, can halve or double a heavy mass.", "Values are capped at 50 mₑ. A heavier mass is only rough, and the interpolation's noise can make it far too light.", "In reality an actinide's 5f bands are much changed by spin–orbit coupling and by correlation, which are left out, so the figures for any edge that is made of them are only a rough guide.", "The remaining notes are on the crystal's structure and ground state.", "Few compounds of Pa have been made, so a missing competing phase is likelier than usual.", "A partly filled 5f shell has several states in r²SCAN, and a calculation can end in one that is up to 0.1 eV per atom above the lowest, with another gap and another ranking of the magnetic orders.", "r²SCAN puts the filled 5f levels of protactinium too high and the empty ones too low, so the real gap may be much wider than r²SCAN's.", "The ground state's band edges weren't searched for again with spin–orbit coupling, so its gap with that may be too wide. The ground state's two gaps alone don't show whether spin–orbit coupling has inverted the bands.", "With spin–orbit coupling a gap in r²SCAN+rVV10 is usually too narrow, unless the bands are inverted, so it needn't be nearer the real one than the gap without.", "r²SCAN+rVV10 can choose the wrong magnetic order, or give one to a crystal that really has none."], "caution": "Some of these results are doubtful; see the notes after them.", "structure": {"cell": {"a": 8.029, "c": 25.11}, "sites": [["Cs", "9d", 0.5, 0, 0.5], ["Sc", "9e", 0.5, 0, 0], ["Pa", "3a", 0, 0, 0], ["Se", "6c", 0, 0, 0.2748], ["Se", "18h", 0.1598, 0.8402, 0.6058]], "relaxed_in": "r²SCAN+rVV10", "starting_structure": "a calculated one from the Alexandria database"}, "values": {"electron_mass_mₑ": 0.71, "electron_masses_by_direction_mₑ": {"in the ab plane": 0.71, "along c": 0.72}, "electron_density_of_states_mass_mₑ": 0.66, "effective_density_of_conduction_states_at_300_K_per_cm3": 1.3e+19, "distance_to_the_next_conduction_band_of_its_spin_eV": 0.15, "hole_mass_mₑ": "over 50", "hole_masses_by_direction_mₑ": {"in the ab plane": "over 50", "along c": "over 50"}, "hole_density_of_states_mass_mₑ": 15, "effective_density_of_valence_states_at_300_K_per_cm3": 1.4e+21, "distance_to_the_next_valence_band_of_its_spin_eV": 1.56}, "ground_state": {"method": "r²SCAN+rVV10", "program": "dft", "energy_above_hull_meV_per_atom": 4, "magnetic_order": "antiferromagnetic", "kind_of_order_is_decided_in_this_method": false}, "notes_on_the_results": {"notes": ["Spin–orbit coupling, which is left out, takes much of r²SCAN+rVV10's gap, so the real masses may be far from these, and even several times lighter.", "Holes: 99 mₑ in the ab plane and 190 along c, with a harmonic mean of 120. Their density-of-states mass, with all bands and valleys, is 14.9 mₑ. At the edge's own wavevector, the next band of its spin lies 1.73 eV lower. Among the states within 0.1 eV of the edge, that vertical distance falls to about 1.56 eV.", "The gap of these bands, 0.28 eV, is well under HSE06's, 1.64, so their edges may be other states than the real ones, or have other shapes.", "The magnetic cell is twice as large as the crystal's primitive cell. That folds the bands, so the next band can be the same one, brought from another wavevector.", "The remaining notes are on the crystal's structure and ground state.", "The ground state's moments on protactinium are the spins alone, without the orbital moments that spin–orbit coupling brings. The real moments on protactinium, and their order, may be quite different, or they may vanish.", "The magnetic order is undecided, since the lowest states are too close to rank with confidence. The spins lie 8.0 Å or more apart and hardly couple, so they would be paramagnetic at all but the lowest temperatures."]}, "run_times": {"this_property": ["r²SCAN+rVV10 single point with band energies, 6 runs (30 atoms, 64 k-points, spin-polarised): from 55 s (bands at 1 k-point) to 10 min (bands at 320 k-points) on 16 vCPUs (Intel Xeon), summing to 31 min.", "BoltzTraP2, band interpolation and Boltzmann transport (30 atoms, 14 bands, 253 irreducible k-points): 3 s on 4 vCPUs (AMD EPYC).", "Together these used 8.2 vCPU-hours."]}}